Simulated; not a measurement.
{"material": "amorphous Si₂₈Ga₁₀Se₆₂", "family": "selector and phase-change alloys", "design": {"base": "Se", "second": "Si", "second_percent": 28, "third": "Ga", "third_percent": 10, "fourth": null, "fourth_percent": 0}, "nominal_atomic_percent": {"Ga": 10.0, "Se": 62.0, "Si": 28.0}, "method": "A learned potential (a NEP) cooled 6 melts of about 100 atoms (starting temperature 1200 K) at 0.7 K/ps, under 0.3 GPa, and another, PET-MAD, annealed them. r²SCAN+rVV10 then relaxed each glass's atoms and volume at 0 K. The melts were cooled under a load, which was chosen to bring six trial glasses near their measured densities. So fast a quench leaves more disorder than a real glass has, and the composition may really crystallise or unmix. VASP then calculated the cells in r²SCAN+rVV10 at one k-point, without spin. A cell counts as relaxed if no force is over 0.15 eV/Å. A learned potential proposes how the ions follow a strain or a field, and directions in which it slides are pinned. That can leave one cell's modulus a fifth too high. The moduli are Voigt's averages, an upper bound. Neighbours are counted within 0.4 Å of the sum of their covalent radii but not across four-membered rings, and their means are over the atoms. The mean bond length averages each kind of bond's median. The formation energy is from the elements' crystals and molecules, whose runs had their own cutoff and k-meshes, with no correction. The electrons' responses are plain r²SCAN's. The spectrum is of independent electrons on a finer mesh, with the empty bands raised by HSE06's shift. Tauc's line is fitted where α is 100,000 to 400,000 per cm. The index is at 1550 nm, from that spectrum alone. The index leaves out the defects' absorption, below the Tauc gap or under 0.25 eV in r²SCAN. A nearly gapless cell's index can be a fifth from the others'.", "check_against_measurements": {"summary": "Against measurements on chalcogenide films and glasses, this method's mean error, and its root-mean-square error in a change, were: density 3% low and 4% (32 cases, and 1 with no value); Young's modulus 14% low and 20% (32 cases); index 7% high and 11% (18 cases); dielectric constant κ 4% high and 24% (8 cases, and 2 with no value); Tauc gap 22% low and 29% (27 cases). Over amorphous materials of all sorts, they were 1% high and 2% for 50 bond lengths, and 1% high and 13% for 53 coordination numbers. Between like materials the Tauc gap did no better than predicting no change. There were too few cases to judge dielectric constant κ. No formation energy or thermal conductivity was compared.", "properties": {"density": {"bar": "met", "least_change_taken_as_resolved": "10%"}, "Young's modulus": {"bar": "missed, with an error in a change of 20%, against a bar of 13% and 44% for predicting no change", "least_change_taken_as_resolved": "22%"}, "refractive index": {"bar": "missed, with an error in a change of 11%, against a bar of 3.5% and 22% for predicting no change", "least_change_taken_as_resolved": "13%"}, "mean bond length": {"bar": "missed, with an error in a change of 2.7% among films, against a bar of 2% and 22% for predicting no change", "least_change_taken_as_resolved": "4%"}, "mean coordination number": {"bar": "missed, with an error in a change of 13% (15% among films), against a bar of 10% and 69% for predicting no change", "least_change_taken_as_resolved": "17%"}}, "failed": {"Tauc gap, between like materials": "an error in a change of 29%, against a bar of 9% and 24% for predicting no change"}}, "remarks": ["Tauc's line is fitted to the cells' mean r²SCAN spectrum of independent electrons, raised by that much, where α is 100,000 to 400,000 cm⁻¹."], "density_g_per_cm3": {"mean": 3.61, "standard_error": 0.037, "cells": 6}, "youngs_modulus_gpa": {"mean": 21.259, "standard_error": 0.982, "cells": 5}, "refractive_index": {"mean": 2.298, "standard_error": 0.009, "cells": 4}, "static_dielectric_constant": {"mean": 7.501, "standard_error": 0.202, "cells": 4}, "tauc_gap_ev": {"mean": 2.298, "standard_error": 0.043, "cells": 4}, "mean_coordination": {"mean": 2.813, "standard_error": 0.015, "cells": 6}, "mean_bond_length_angstrom": {"mean": 2.334, "standard_error": 0.002, "cells": 6}, "formation_energy_ev_per_atom": {"mean": -0.402, "standard_error": 0.004, "cells": 6}, "reuss_lower_bound_on_youngs_modulus_gpa": 17.749, "neighbours": {"Ga": {"Ga": {"number": 0.133, "median_distance_angstrom": 2.417}, "Se": {"number": 3.4, "median_distance_angstrom": 2.446}, "Si": {"number": 0.133, "median_distance_angstrom": 2.422}}, "Se": {"Ga": {"number": 0.548, "median_distance_angstrom": 2.446}, "Si": {"number": 1.602, "median_distance_angstrom": 2.293}}, "Si": {"Ga": {"number": 0.048, "median_distance_angstrom": 2.422}, "Se": {"number": 3.548, "median_distance_angstrom": 2.293}, "Si": {"number": 0.381, "median_distance_angstrom": 2.357}}}, "spectrum": {"note": "Near and below the gap it includes the defect states that so fast a quench leaves.", "photon_energy_ev": [1.3, 1.8, 2.3, 2.8, 3.3, 3.8, 4.3, 4.8, 5.3], "epsilon_2": [0.005, 0.088, 0.42, 0.965, 1.993, 3.446, 4.748, 5.991, 6.863]}, "notes_on_the_results": {"remarks": ["Cell 6 gave no elastic constants. The learned potential, which proposes the ions' moves, kept sliding into other minima.", "HSE06's highest filled and lowest empty levels at Γ, which may be a defect's, lie 1.90, 1.45, 1.69, 1.39 eV apart in the cells. It puts the six levels on each side of the gap 0.54 eV further apart, on average, than r²SCAN does.", "The cells' own indices are 2.289, 2.293, 2.325, 2.285, and those cells' mean density is 3.665 g/cm³."]}, "run_times": ["melt and quench on a learned NEP in LAMMPS, and an anneal on PET-MAD-S 1.6, 6 runs (100 atoms): 1,290 to 1,922 s each on 4 vCPUs (AMD EPYC).", "r²SCAN+rVV10 relaxation in VASP, 6 runs (100 atoms): 416 to 2,733 s each on 16 vCPUs (AMD EPYC, Intel Xeon).", "r²SCAN response to a field in VASP, 4 runs (100 atoms): 936 to 2,208 s each on 16 vCPUs (AMD EPYC, Intel Xeon).", "r²SCAN+rVV10 force constants in VASP, 4 runs (100 atoms): 393 to 1,090 s each on 16 vCPUs (AMD EPYC, Intel Xeon).", "r²SCAN+rVV10 elastic constants in VASP, 5 runs (100 atoms): 532 to 2,661 s each on 16 vCPUs (AMD EPYC, Intel Xeon).", "HSE06 levels in VASP, 4 runs (100 atoms): 175 to 225 s each on 16 vCPUs (AMD EPYC).", "r²SCAN optical spectrum in VASP, 4 runs (100 atoms): 361 to 814 s each on 16 vCPUs (AMD EPYC, Intel Xeon).", "r²SCAN+rVV10 elastic constants in VASP, with no result: 207 s on 16 vCPUs (Intel Xeon)."]}